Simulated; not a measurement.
{"formula": "Ba3Ti2O7", "space_group": "Fmm2", "property": "doping limits", "method": {"name": "r²SCAN supercells of the charged native defects, at one k-point, corrected for their size, and set against HSE06's band edges", "program": "VASP 6.6.1, with our DFT code for the band edges and the permittivity, and pydefect 0.10.1 for the correction", "known_error": "Where two crystals' limits differed by 0.75 eV or more, the one with the lower value had reached the higher measured carrier density in 26 of 26 p-type pairs, mostly against three oxides, and 36 of 47 n-type ones, and in wide gaps the limits can be too hopeful by 0.7 eV or more."}, "notes": ["The limits are from vacancies of Ba, Ti and O; interstitial Ba, Ti and O; the antisites O on Ba, O on Ti, Ba on O, Ti on O and Ti on Ba. Net charges are in brackets, with any spin. With its electrons paired, each is taken at its usual charges, or, if it has none, at growing charges of both signs, up to one that is too great for it, and beyond 4 only as far as its ions' full charges lead. Unpaired electrons are tried where one of those states has a level for them. A listed state needn't be the defect's stable one anywhere in the gap, and at a high charge may include carriers that the host traps beside it. The supercell has 108 atoms, and its images lie 12.1 Å apart. There, at one mean-value k-point, away from Γ, VASP relaxed 82 defect structures with PBEsol, and then, with r²SCAN, each defect's best at each charge that it held. A relaxation stops, often at its first step in the second functional, once it is predicted to gain under 4 meV more in the first or 8 meV in the second, and that gain is counted. One that runs out of steps may have up to 50 meV left. The size correction (after Kumagai and Oba) uses a static permittivity of 27 to 50 by axis.", "A limit is the Fermi level at which the first of these native defects costs nothing, and says nothing of whether a dopant dissolves or is shallow.", "The remaining notes are on the crystal's structure and ground state.", "The gap in r²SCAN is typically 20 to 30% too narrow, by our tests."], "caution": "Some of these results are doubtful; see the notes after them.", "structure": {"cell": {"a": 5.697, "b": 21.234, "c": 5.714}, "sites": [["Ba", "4a", 0, 0, 0], ["Ba", "8c", 0, 0.1835, 0.0014], ["Ti", "8c", 0, 0.095, 0.4882], ["O", "4a", 0, 0, 0.5147], ["O", "8c", 0, 0.1861, 0.5142], ["O", "16e", 0.245, 0.0945, 0.2659]], "relaxed_in": "r²SCAN", "starting_structure": "a calculated one from the Materials Project"}, "values": {"host_band_gap_eV": 3.87, "p_type_limit_above_valence_band_eV": 1.18, "n_type_limit_below_conduction_band_eV": -0.81, "growth_for_these_limits": "the best for each doping", "are_only_lower_bounds": true}, "ground_state": {"method": "r²SCAN", "program": "our DFT code", "energy_above_hull_meV_per_atom": 5, "magnetic_order": "none"}, "notes_on_the_results": {"notes": ["Aligned by the mean electrostatic potential, HSE06's valence-band top lies 0.72 eV below r²SCAN's, and its conduction-band bottom 0.43 eV above r²SCAN's, whose gap is 2.72 eV with the supercell's settings. HSE06 can make a gap this wide too narrow, and both limits too hopeful. In our tests the limits were up to 0.7 eV too hopeful in main-group oxides and nitrides, and the gaps fell shortest in salts, while those of titanates and a tantalate were about right. The chemical potentials are bounded by the crystal's competing phases, calculated in our DFT code with r²SCAN at 0 K, and by O₂ at 1000 K and 1 bar, with free energies from CODATA and the NIST-JANAF tables. Any lower form of its own formula is ignored. These energies put the crystal 5 meV per atom above its competing phases of other formulas, which is within the functional's error, so it is taken as level with them, which narrows the chemical potentials' range or fixes them.", "p-type limit: 1.18 eV, counted from the valence-band top into the gap. With the Fermi level there, the O vacancy (2+) costs nothing. This is with chemical potentials, counted from the elements at 0 K, of −4.86 eV for Ba, −8.88 eV for Ti and −1.10 eV for O, in equilibrium with O₂ gas at 1000 K and 1 bar, solid Ba₂TiO₄ from the Materials Project and solid BaTiO₃ from the Materials Project.", "In that growth, with the Fermi level at the valence-band top, the formation energies, in the order in which the donors would pin it, are −2.35 eV for the O vacancy (2+), −0.98 eV for interstitial Ti (4+), −1.15 eV for Ti on O (6+), −0.01 eV for Ti on Ba (2+), 1.41 eV for Ti on O (5+, spin 1/2), 1.89 eV for Ba on O (4+), 4.71 eV for Ti on O (4+), 5.40 eV for Ba on O (3+, spin 1/2), 3.62 eV for interstitial Ba (2+), 8.12 eV for Ti on O (3+, spin 1/2) and 11.52 eV for Ti on O (2+). For a lower form of Ti on O (6+) there is only a rough estimate from PBEsol, by which it would pin the Fermi level later. Around the O vacancy (2+), its 2 nearest Ti (at first 2.02 Å away) move about 0.25 Å outwards.", "n-type limit: −0.81 eV, counted from the conduction-band bottom into the gap, and so inside the band. Only with the Fermi level there would the Ti vacancy (4−) cost nothing. This is with chemical potentials, counted from the elements at 0 K, of −0.55 eV for Ba, −0.27 eV for Ti and −5.41 eV for O, in equilibrium with solid Ba₂TiO₄ from the Materials Project, solid BaTiO₃ from the Materials Project and solid Ti₂O from the Materials Project.", "In that growth, with the Fermi level at the conduction-band bottom, the formation energies, in the order in which the acceptors would pin it, are 3.22 eV for the Ti vacancy (4−), 1.77 eV for the Ba vacancy (2−), 4.85 eV for O on Ba (4−), 3.22 eV for interstitial O (2−), 5.59 eV for the Ti vacancy (3−, spin 1/2), 7.24 eV for O on Ba (3−, spin 1/2), 10.73 eV for O on Ti (4−), 7.97 eV for O on Ba (2−), 12.17 eV for O on Ti (3−, spin 1/2), 5.06 eV for interstitial O (−, spin 1/2), 13.91 eV for O on Ti (2−), 10.02 eV for O on Ba (−, spin 1/2) and 16.20 eV for O on Ti (−, spin 1/2). Around the Ti vacancy (4−), its 6 nearest O (at first 1.89 to 2.15 Å away) move by 0.2 to 0.5 Å outwards.", "O on Ba (2+), O on Ba (+), O on Ti (2+) and O on Ti (+) are left out, since each doesn't hold that charge here, and takes electrons from the valence band or from distant atoms. Ba on O (2+), O on Ti (6−), O on Ti (5−), Ba on O (2−), Ba on O (−), Ti on O (2−) and Ti on O (−) are left out, since each doesn't hold that charge here, and gives electrons to the conduction band or to distant atoms. Whether a defect holds a charge was tested only in PBEsol or r²SCAN, so a state that is left out might be held with the Fermi level between r²SCAN's band edge and HSE06's. The n-type limit lies beyond r²SCAN's own band edge, so such a state could pin the Fermi level sooner. A hole or an electron in a wide orbital that is made of a band's own states is taken to move with that band's edge from r²SCAN to HSE06. The formation energies above include that change, which is 0.43 eV for Ba on O (3+, spin 1/2). Far inside a band, a charge state that wasn't calculated can form first. So may one that the defect doesn't hold at the band's edge. Such a limit can therefore be too hopeful, by up to about 1 eV.", "A self-trapped electron in the perfect crystal, which isn't counted here, costs nothing with the Fermi level perhaps 0.24 eV below the conduction-band bottom, so by this method it pins the Fermi level there first."]}, "run_times": {"this_property": ["Our DFT code, r²SCAN single point (12 atoms, 64 k-points): 15 s on 4 vCPUs (Intel Xeon Platinum 8375C).", "Our DFT code, HSE06 single point with band energies (12 atoms, 64 k-points, bands at 2 k-points): 19 min on 16 vCPUs (AMD EPYC).", "Our DFT code, r²SCAN single point with band energies (12 atoms, 135 k-points, bands at 4 k-points): 16 s on 4 vCPUs (AMD EPYC).", "Our DFT code, r²SCAN DFPT Γ-point phonons, permittivity and Born charges with their ground state (12 atoms, 96 k-points, further k-points of its own for the field's response): 36 s on 16 vCPUs (AMD EPYC).", "pydefect, finite-size charge corrections, 106 runs: 2 to 4 s each on 4 vCPUs, summing to 4.1 min.", "Its runs, timed or not, include those on the perfect crystal, and any on an element, but not those behind its hull of competing phases."]}}